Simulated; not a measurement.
{"formula": "Na2LaBiS4", "space_group": "P2/m", "property": "band gap", "method": {"name": "HSE06, without phonons or spin–orbit coupling, but for the values that name the coupling", "program": "dft", "known_error": "In our tests on 56 compounds of Tl, Pb or Bi, HSE06 without spin–orbit coupling missed the measured gap by 0.5 eV on average, and was usually too wide."}, "notes": ["The change that spin–orbit coupling makes to the gap is from HSE06 made self-consistent with it.", "In our tests on 16 gaps under 4 eV, HSE06 with the coupling was 0.2 eV narrower than measured on average, and it can be 1 eV narrower in an ionic crystal.", "Coordinates of k are in the reciprocal axes of the conventional cell."], "structure": {"cell": {"a": 7.03, "b": 4.12, "c": 7.127, "beta": 109.74}, "sites": [["Na", "1a", 0, 0, 0], ["Na", "1f", 0, 0.5, 0.5], ["La", "1e", 0.5, 0.5, 0], ["Bi", "1g", 0.5, 0, 0.5], ["S", "2m", 0.2597, 0, 0.7484], ["S", "2n", 0.2594, 0.5, 0.2576]], "relaxed_in": "r²SCAN+rVV10", "starting_structure": "a calculated one from the Alexandria database"}, "values": {"band_gap_eV": 2.54, "gap_type": "indirect", "valence_top_at": "zone-boundary point k = (0, 0.5, 0)", "conduction_bottom_at": "zone-boundary point k = (0.5, 0, 0)", "least_direct_gap_eV": 2.87, "least_direct_gap_at": "zone-boundary point k = (0, 0, 0.5)", "band_gap_with_spin_orbit_eV": 2.09, "least_direct_gap_with_spin_orbit_eV": 2.39}, "ground_state": {"method": "r²SCAN+rVV10", "program": "dft", "energy_above_hull_meV_per_atom": 0, "band_gap_eV": 2.19, "band_gap_with_spin_orbit_eV": 1.78, "magnetic_order": "none"}, "run_times": {"this_property": ["HSE06 single point with band energies (8 atoms, 54 k-points, bands at 8 k-points): 17 s on 16 vCPUs (Intel Xeon).", "HSE06 single point (8 atoms, 16 k-points): 11 s on 16 vCPUs (Intel Xeon).", "HSE06+SOC single point (8 atoms, 16 k-points): 33 s on 16 vCPUs (Intel Xeon).", "Together these used 16 vCPU-minutes."]}}